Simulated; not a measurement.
{"material": "amorphous SiO₂/largely crystalline HfO₂ with an oxide layer of 50% Dy and 50% Lu", "family": "dipole layers between amorphous silica and largely crystalline hafnia", "design": {"dopant": "Lu", "codopant": "Dy", "share": 50}, "added_cations_1e14_per_cm2": {"Dy": 3.63, "Lu": 3.63}, "method": "Learned potentials made this structure. NEP89 quenched the two films, and PET-MAD relaxed them, and then, with every mass set to 25 u, melted the middle of the stack at 5000 K, held it at 3200 K for 4.5 ps, cooled it to 1400 K in 9 ps and then to 100 K, and relaxed it. r²SCAN in our DFT code at 500 eV (PAW, Γ point, dipole correction) then relaxed it for up to 12 steps, towards 0.12 eV/Å. Atoms tagged 0 stayed where the potentials put them, and those tagged 2 moved as one body. The undoped stacks' and crystalline oxides' values were calculated beforehand in our DFT code, with the same PAW files. A threshold shift is the vacuum step of a blank, which is the same stack with a layer of HfO₂, less this stack's. The learned potential is poor for open 4f shells, so it melted Y in place of Dy, and only the DFT relaxation tells the two apart. There Dy is trivalent, with its 4f electrons held in the core, so their levels are left out of the gap.", "check_against_measurements": "This method missed its check: for six elements, differences between mean shifts were 0.32 V off, where 0.25 was allowed and predicting no change gives 0.44. That supports a large change's direction, and not its size. The other quantities are unchecked. Measured with Dy alone, in other stacks: about −0.25 V from a 1 nm cap, of which an unknown share reached the interface (Van Elshocht et al., Journal of Vacuum Science and Technology B 27, 209, 2009). No measured shift was compared for Lu.", "limits": "There is no silicon channel, gate metal or fixed charge, and the layer was put at the interface by hand. The potentials have no explicit long-range electrostatics. PET-MAD's energies favour large dipoles more than r²SCAN's do, so it probably exaggerates differences between layers. The slab's free faces can set its gap. The melt's height is fixed by an assumed volume for each oxide, which the added thickness mostly repeats.", "note": "This is one small glass. Its step scatters from glass to glass by 0.6 to 1.2 V, depending on the layer, so only the mean of many is a prediction. A state's shares are as our DFT code divides it among the atoms, and another division would give other shares.", "caution": "Some of these results are doubtful; see the notes after them.", "zero_of_the_shifts": "The blank only adds HfO₂ to HfO₂, which should shift nothing, yet its vacuum step lies 0.26 ± 0.05 V from that of the stack with no layer, for an unknown cause. So the zero of these shifts is unsure by about that much, and those from the blank were mostly more negative than the measured ones.", "threshold_shift_of_all_cells_V": {"mean": -0.386, "standard_error": 0.072, "cells": 128, "mean_from_the_stack_with_no_layer": -0.121}, "r2SCAN": {"vacuum_step_hafnia_less_silica_eV": -2.235, "slab_gap_eV": 3.811, "highest_filled_state_shares": {"O": 0.93, "Si": 0.02, "Hf": 0.0, "Dy": 0.03, "Lu": 0.02}, "lowest_empty_state_shares": {"O": 0.39, "Si": 0.0, "Hf": 0.61, "Dy": 0.0, "Lu": 0.0}, "threshold_shift_V": 0.675, "largest_force_left_eV_per_angstrom": 0.116, "dopants": {"Dy": {"effective_coordination_number": 4.89, "oxygen_bond_angstrom": 2.263, "share_of_its_oxygens_on_Si": 0.63, "share_of_its_oxygens_on_Hf": 0.32}, "Lu": {"effective_coordination_number": 4.97, "oxygen_bond_angstrom": 2.165, "share_of_its_oxygens_on_Si": 0.74, "share_of_its_oxygens_on_Hf": 0.37}}, "Si_O_Si_bridges": 38, "oxygens_on_one_Si": 20, "O_O_bonds": 0}, "structure_from_the_learned_potentials": {"cell_angstrom": [10.5, 10.5, 29.0], "elements": "O O Si O O O O Si Si O O Si O O O Si O O Si Si Si O O Si O O O Si O O Si Si O O O O O Si Si O O O Si Si O O Si O O Si O O O O O O O O O Si O Si Si O O O O Si Si O O Si O Hf O Hf O Hf Hf O O Hf Hf O O O O Hf O O O O O O O Hf O Hf O Hf O Hf O O Hf O O Hf O O O Hf O Hf O O O O O Hf O O O Hf O O O O Hf Hf O Hf Hf Hf O O O Hf O O O O O Hf Dy O O O O O Lu Lu Dy Dy O Lu O Lu O O O O Dy O", "tags": "01110100010100111001001000001100110001001010111011101010000110101111011111221112112122221122211211111212211122222222111112111212122112122221122211111111111111111111", "positions_angstrom": [[2.293, 9.936, 7.159], [7.794, 0.508, 10.057], [3.444, 5.18, 12.84], [4.344, 2.818, 10.563], [10.026, 10.475, 7.364], [9.947, 8.228, 11.43], [7.614, 9.796, 6.055], [3.198, 8.731, 6.564], [0.568, 2.601, 8.632], [5.956, 1.832, 12.649], [9.346, 1.275, 5.267], [4.663, 1.578, 11.596], [1.461, 1.271, 8.64], [9.196, 4.045, 5.398], [8.572, 2.317, 13.929], [6.326, 6.452, 9.782], [3.551, 6.806, 13.131], [6.15, 9.936, 8.211], [1.002, 10.329, 8.058], [7.37, 2.648, 12.823], [3.392, 6.002, 7.441], [3.493, 7.612, 7.717], [9.768, 5.587, 11.999], [0.441, 7.893, 5.764], [5.853, 1.203, 6.249], [0.282, 7.858, 7.406], [1.754, 5.787, 7.507], [6.083, 5.442, 6.706], [7.82, 6.724, 10.411], [5.191, 0.328, 10.585], [0.398, 6.431, 8.216], [9.341, 2.633, 6.188], [7.06, 4.14, 13.386], [5.786, 4.975, 10.302], [2.081, 8.043, 5.492], [0.166, 2.857, 7.09], [4.703, 9.292, 6.083], [4.339, 4.34, 9.986], [6.062, 10.117, 6.594], [10.09, 9.16, 5.183], [5.918, 3.212, 16.382], [6.029, 2.026, 8.71], [1.546, 3.954, 14.812], [9.2, 10.286, 5.959], [0.911, 9.391, 9.416], [1.228, 3.778, 9.507], [0.945, 8.538, 10.808], [9.614, 5.577, 7.62], [2.122, 7.369, 10.843], [8.864, 1.34, 15.278], [9.633, 2.285, 9.351], [6.267, 6.156, 8.149], [1.949, 4.71, 13.315], [4.55, 5.86, 6.239], [3.358, 5.027, 11.194], [10.116, 6.56, 5.252], [7.469, 5.895, 5.933], [5.995, 3.833, 6.71], [8.076, 2.392, 7.167], [6.325, 0.552, 9.391], [4.897, 8.791, 13.947], [9.087, 5.544, 6.044], [8.944, 1.568, 10.59], [3.85, 4.76, 8.41], [8.168, 7.162, 13.062], [2.618, 4.031, 16.051], [5.317, 7.574, 10.361], [3.998, 7.547, 14.583], [6.465, 2.39, 7.192], [8.088, 2.722, 11.396], [0.141, 6.567, 9.734], [8.916, 6.969, 11.607], [6.323, 4.691, 20.129], [8.13, 0.683, 19.736], [4.621, 0.59, 21.808], [8.113, 1.852, 23.386], [4.65, 7.737, 18.203], [1.098, 6.176, 19.678], [2.816, 3.879, 18.081], [6.359, 3.003, 23.815], [7.423, 0.683, 15.489], [6.46, 8.636, 18.342], [9.859, 4.438, 22.284], [9.932, 9.937, 20.183], [4.621, 5.84, 21.802], [9.866, 0.562, 23.761], [1.11, 0.596, 21.803], [4.615, 7.1, 23.384], [9.81, 7.217, 20.063], [5.132, 6.495, 15.115], [9.869, 8.253, 23.813], [8.117, 8.568, 22.0], [4.618, 8.567, 21.995], [6.381, 9.948, 20.175], [8.214, 9.942, 18.228], [4.614, 1.852, 23.387], [6.627, 1.94, 19.395], [4.538, 6.326, 19.683], [8.199, 7.36, 18.085], [6.087, 3.599, 18.369], [1.448, 2.25, 18.245], [1.111, 1.853, 23.385], [10.026, 0.959, 11.584], [1.11, 3.32, 21.994], [1.112, 7.103, 23.38], [4.582, 5.013, 18.083], [2.874, 7.835, 15.629], [9.889, 3.509, 18.238], [6.37, 0.562, 23.758], [4.613, 3.314, 21.992], [2.863, 5.81, 23.746], [9.866, 9.69, 22.287], [8.109, 5.846, 21.803], [2.862, 4.433, 22.281], [8.111, 3.319, 21.996], [1.105, 5.843, 21.8], [2.768, 7.29, 19.867], [2.787, 4.698, 20.036], [5.143, 10.34, 17.967], [9.798, 8.559, 18.559], [6.417, 8.807, 16.324], [2.863, 8.25, 23.812], [4.224, 2.5, 18.729], [4.764, 0.785, 19.629], [9.823, 4.65, 20.098], [6.364, 5.811, 23.76], [6.424, 7.2, 19.898], [6.363, 8.252, 23.817], [5.895, 4.604, 15.016], [6.369, 9.686, 22.289], [8.121, 0.595, 21.805], [1.007, 0.755, 19.618], [8.092, 5.975, 19.664], [6.362, 4.437, 22.286], [9.712, 1.955, 19.53], [9.861, 3.004, 23.813], [2.863, 0.561, 23.754], [8.115, 7.1, 23.388], [2.862, 3.002, 23.812], [0.9, 7.508, 18.04], [9.487, 2.226, 16.584], [1.116, 8.57, 21.99], [9.86, 5.812, 23.756], [2.866, 9.686, 22.287], [1.123, 0.79, 12.9], [1.463, 2.371, 14.465], [3.059, 0.098, 16.212], [7.545, 5.739, 15.376], [0.763, 10.13, 17.979], [8.054, 4.395, 18.184], [8.984, 5.085, 13.96], [1.123, 5.247, 10.955], [3.866, 8.617, 11.557], [5.32, 0.111, 15.783], [3.408, 1.022, 12.386], [6.926, 7.661, 14.723], [2.88, 10.45, 19.916], [1.23, 1.096, 16.29], [10.17, 0.397, 14.891], [0.954, 4.804, 18.121], [1.735, 9.47, 11.927], [4.484, 4.29, 13.606], [2.762, 8.721, 17.623], [0.121, 4.607, 15.137]]}, "structure_after_r2SCAN": {"cell_angstrom": [10.5, 10.5, 29.0], "elements": "O O Si O O O O Si Si O O Si O O O Si O O Si Si Si O O Si O O O Si O O Si Si O O O O O Si Si O O O Si Si O O Si O O Si O O O O O O O O O Si O Si Si O O O O Si Si O O Si O Hf O Hf O Hf Hf O O Hf Hf O O O O Hf O O O O O O O Hf O Hf O Hf O Hf O O Hf O O Hf O O O Hf O Hf O O O O O Hf O O O Hf O O O O Hf Hf O Hf Hf Hf O O O Hf O O O O O Hf Dy O O O O O Lu Lu Dy Dy O Lu O Lu O O O O Dy O", "tags": "01110100010100111001001000001100110001001010111011101010000110101111011111221112112122221122211211111212211122222222111112111212122112122221122211111111111111111111", "positions_angstrom": [[2.293, 9.936, 7.159], [7.78, 0.479, 10.049], [3.369, 5.353, 12.681], [4.312, 2.852, 10.525], [10.026, 10.475, 7.364], [9.939, 8.268, 11.401], [7.614, 9.796, 6.055], [3.198, 8.731, 6.564], [0.568, 2.601, 8.632], [5.889, 1.917, 12.625], [9.346, 1.275, 5.267], [4.62, 1.627, 11.552], [1.461, 1.271, 8.64], [9.196, 4.045, 5.398], [8.528, 2.692, 13.756], [6.306, 6.476, 9.759], [3.564, 6.954, 12.934], [6.15, 9.936, 8.211], [1.002, 10.329, 8.058], [7.258, 2.831, 12.658], [3.392, 6.002, 7.441], [3.493, 7.612, 7.717], [9.682, 5.611, 11.913], [0.441, 7.893, 5.764], [5.853, 1.203, 6.249], [0.282, 7.858, 7.406], [1.754, 5.787, 7.507], [6.083, 5.442, 6.706], [7.808, 6.79, 10.319], [5.166, 0.36, 10.569], [0.398, 6.431, 8.216], [9.341, 2.633, 6.188], [6.876, 4.334, 13.134], [5.774, 5.004, 10.309], [2.081, 8.043, 5.492], [0.166, 2.857, 7.09], [4.703, 9.292, 6.083], [4.334, 4.372, 9.957], [6.062, 10.117, 6.594], [10.09, 9.16, 5.183], [5.779, 3.403, 16.143], [6.029, 2.026, 8.71], [1.438, 4.199, 14.581], [9.2, 10.286, 5.959], [0.884, 9.407, 9.397], [1.219, 3.773, 9.508], [0.933, 8.556, 10.774], [9.614, 5.577, 7.62], [2.108, 7.403, 10.761], [8.751, 1.623, 15.05], [9.626, 2.27, 9.322], [6.267, 6.156, 8.149], [1.832, 5.021, 13.158], [4.55, 5.86, 6.239], [3.311, 5.091, 11.075], [10.116, 6.56, 5.252], [7.469, 5.895, 5.933], [5.995, 3.833, 6.71], [8.076, 2.392, 7.167], [6.316, 0.554, 9.379], [4.799, 8.986, 13.691], [9.087, 5.544, 6.044], [8.884, 1.596, 10.548], [3.85, 4.76, 8.41], [8.117, 7.242, 12.941], [2.543, 4.254, 15.778], [5.296, 7.602, 10.309], [3.94, 7.744, 14.364], [6.465, 2.39, 7.192], [7.947, 2.772, 11.223], [0.071, 6.602, 9.716], [8.891, 7.019, 11.51], [6.14, 5.126, 19.775], [7.96, 1.091, 19.356], [4.432, 1.041, 21.425], [7.924, 2.303, 23.004], [4.478, 8.146, 17.833], [0.895, 6.588, 19.286], [2.665, 4.256, 17.796], [6.17, 3.454, 23.433], [7.298, 0.986, 15.144], [6.275, 9.052, 17.965], [9.67, 4.889, 21.902], [9.732, 10.343, 19.81], [4.432, 6.291, 21.42], [9.677, 1.012, 23.378], [0.921, 1.046, 21.421], [4.426, 7.55, 23.001], [9.609, 7.645, 19.678], [5.062, 6.711, 14.946], [9.68, 8.704, 23.431], [7.928, 9.019, 21.618], [4.429, 9.018, 21.613], [6.201, 10.344, 19.79], [8.034, 10.353, 17.847], [4.425, 2.303, 23.004], [6.433, 2.325, 19.099], [4.364, 6.74, 19.296], [8.014, 7.745, 17.667], [5.914, 3.962, 18.078], [1.308, 2.624, 17.947], [0.922, 2.304, 23.003], [9.938, 1.053, 11.609], [0.921, 3.77, 21.611], [0.924, 7.554, 22.998], [4.426, 5.388, 17.727], [2.748, 8.019, 15.335], [9.729, 3.902, 17.874], [6.181, 1.013, 23.376], [4.424, 3.765, 21.609], [2.674, 6.261, 23.363], [9.677, 10.141, 21.905], [7.92, 6.296, 21.421], [2.673, 4.884, 21.899], [7.922, 3.769, 21.613], [0.916, 6.294, 21.418], [2.567, 7.702, 19.418], [2.621, 5.142, 19.7], [4.971, 10.76, 17.543], [9.605, 8.958, 18.166], [6.256, 9.162, 15.968], [2.674, 8.701, 23.429], [4.041, 2.898, 18.467], [4.581, 1.142, 19.236], [9.653, 5.085, 19.725], [6.175, 6.261, 23.377], [6.257, 7.615, 19.512], [6.174, 8.703, 23.435], [5.763, 4.795, 14.797], [6.18, 10.136, 21.907], [7.932, 1.046, 21.422], [0.823, 1.134, 19.272], [7.908, 6.386, 19.276], [6.173, 4.888, 21.904], [9.538, 2.363, 19.177], [9.672, 3.455, 23.431], [2.674, 1.012, 23.372], [7.926, 7.551, 23.005], [2.673, 3.453, 23.429], [0.665, 7.869, 17.621], [9.314, 2.529, 16.341], [0.927, 9.021, 21.607], [9.671, 6.262, 23.373], [2.678, 10.137, 21.904], [1.098, 0.82, 12.829], [1.352, 2.642, 14.159], [2.853, 0.351, 15.804], [7.441, 5.86, 15.213], [0.599, 10.499, 17.644], [7.878, 4.756, 17.863], [8.865, 5.127, 13.829], [1.069, 5.283, 10.906], [3.855, 8.728, 11.419], [5.167, 0.408, 15.307], [3.385, 1.073, 12.365], [6.898, 7.813, 14.569], [2.697, 10.827, 19.573], [1.135, 1.468, 16.033], [10.061, 0.669, 14.718], [0.808, 5.178, 17.779], [1.717, 9.508, 11.87], [4.317, 4.397, 13.476], [2.556, 9.043, 17.235], [0.028, 4.798, 15.043]]}, "notes_on_the_results": {"known_limit": "Where our DFT code holds a lanthanide's 4f shell in the core, it uses pslibrary's PAW files with an added f projector. That projector was set by agreement with VASP, so a repeat in VASP isn't wholly independent. "}, "run_times": ["melt and quench of 2 cells with the learned potential PET-MAD, 64 runs (164 atoms): 3,044 to 5,144 s each on 4 vCPUs (AMD EPYC).", "r²SCAN relaxation in our DFT code, 128 runs (164 atoms): 127 to 1,263 s each on 16 vCPUs (AMD EPYC, Intel Xeon).", "HSE06 single point in our DFT code, 4 runs (164 atoms): 567 to 900 s each on 16 vCPUs (AMD EPYC)."]}